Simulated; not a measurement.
{"formula": "Nb5Si4", "space_group": "P4_12_12", "property": "relaxed structure and formation energy", "method": {"name": "r²SCAN", "program": "dft", "known_error": "On alloys and other crystals with few anions or none in our tests, it missed measured formation enthalpies by 0.05 eV per atom and volumes by 1.5% on average. Its competing phases and elements may have used any of our builds. Put on one zero, their energies agreed within 0.13 meV per atom in nine of ten, but about one magnetic run in fifty ended in another state."}, "notes": ["A learned potential took the relaxation's first steps, and DFT finished it. No distortion of lower symmetry was looked for, except any that an order of spins or orbitals brings, so the crystal may be unstable against one.", "The hull is built from a list of measured and predicted phases of these elements, in the same method. Most of those were relaxed by a learned potential and then loosely by DFT, which in a few left the potential's cell as it was.", "In our tests the cohesive energies of 22 transition metals missed by 0.4 eV per atom on average, and a compound carries its elements' errors in proportion.", "The states at the Fermi level are averaged over about 0.1 eV.", "A label such as Nb1 counts that element's sites, in the structure's order.", "The formation energy is relative to bcc Nb and diamond Si.", "Our list of phases has no other structure of this formula, so none was compared."], "values": {"formation_energy_eV_per_atom": -0.646, "energy_above_hull_meV_per_atom": 44, "cohesive_energy_eV_per_atom": 6.29, "band_gap_eV": 0.0, "states_at_fermi_level_per_eV_per_atom": 0.58, "unenhanced_sommerfeld_coefficient_mJ_per_K2_per_mol_of_atoms": 1.38, "density_g_per_cm3": 6.74, "volume_Å3_per_atom": 15.8, "magnetic_order": "none", "dimensions_of_bonding": 3, "is_polar": false, "nearest_neighbours_Å": {"Si–Si": 2.44, "Nb–Si": 2.49}, "neighbours": {"Nb1": "6 Si (2 at 2.63, 2 at 2.66 and 2 at 2.74 Å) and 8 Nb (2 at 2.88, 2 at 2.97 and 4 at 3.16 Å)", "Nb2": "7 Si at 2.67 to 2.90 Å and 9 Nb at 3.16 to 3.52 Å", "Nb3": "6 Si at 2.49 to 2.68 Å and 8 Nb at 2.88 to 3.52 Å", "Si1": "1 Si at 2.44 Å and 8 Nb at 2.54 to 2.87 Å", "Si2": "1 Si at 2.44 Å and 8 Nb at 2.49 to 2.90 Å"}, "lowest_mixture_of_other_formulas": [{"formula": "Nb5Si3", "space_group": "I4/mcm", "share_of_atoms": 0.762, "formation_energy_eV_per_atom": -0.738, "structure_is_from": "the Materials Project"}, {"formula": "NbSi2", "space_group": "P6_422", "share_of_atoms": 0.238, "formation_energy_eV_per_atom": -0.535, "structure_is_from": "the Materials Project"}], "energy_above_that_mixture_meV_per_atom": 44}, "structure": {"cell": {"a": 6.762, "c": 12.44}, "sites": [["Nb", "4a", 0.1694, 0.1694, 0], ["Nb", "8b", 0.0046, 0.339, 0.2195], ["Nb", "8b", 0.0039, 0.8492, 0.1238], ["Si", "8b", 0.0439, 0.3042, 0.8134], ["Si", "8b", 0.1374, 0.7908, 0.9234]], "relaxed_in": "r²SCAN", "before_relaxation": {"source": "a calculated one from the Open Quantum Materials Database", "space_group": "P4_12_12", "cell": {"a": 6.79, "c": 12.479}, "sites": [["Nb", "4a", 0.169, 0.169, 0], ["Nb", "8b", 0.0038, 0.3381, 0.2207], ["Nb", "8b", 0.0038, 0.8489, 0.1236], ["Si", "8b", 0.0425, 0.3052, 0.8138], ["Si", "8b", 0.1377, 0.7911, 0.9229]]}}, "notes_on_the_results": {"notes": ["No lower state came from starting with parallel or opposed spins."]}, "run_times": {"relaxation_and_ground_state": ["The learned potential PET-MAD, first guess at the structure, which DFT may not use (36 atoms): 12 s on 4 vCPUs (Intel Xeon).", "r²SCAN single point, 6 runs (36 atoms): from 32 s (64 k-points, light settings) to 2.4 min (64 k-points, spin-polarised, light settings) on 4 vCPUs, summing to 7.7 min.", "r²SCAN single point, 4 runs (spin-polarised, light settings): from 3 s (36 atoms, 64 k-points) to 5 s (72 atoms, 32 k-points) on one H100 GPU, summing to 16 s.", "r²SCAN single point (36 atoms, 192 k-points): 36 s on 16 vCPUs (Intel Xeon).", "r²SCAN relaxation (36 atoms, 64 k-points, 6 steps): 4 s on one H100 GPU.", "r²SCAN single point with band energies (36 atoms, 96 k-points, bands at 63 k-points): 4 s on one H100 GPU.", "Together these used 41 vCPU-minutes and 25 s of an H100."]}}